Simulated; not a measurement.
{"material": "amorphous Al₀.₆Dy₀.₄O₁.₅ on GaN", "family": "amorphous insulators on GaN and silicon carbide", "design": {"channel": "GaN", "host": "Al", "guest": "Dy", "share": 0.4, "nitrogen": 0}, "what": "one periodic stack of amorphous Al₀.₆Dy₀.₄O₁.₅ and GaN(0001), with two interfaces", "formula": "Al29Dy19Ga120H18N120O81", "method": "Quenched from the melt with the learned potential PET-MAD, and partly relaxed in r²SCAN (our DFT code) with the channel's inner planes held. The barriers use this stack's line-up, HSE06 edges for the channel, and dielectric-dependent PBE0 edges for the vibrating glass. The channel is two mirrored halves, whose backs are capped with hydrogen and face each other across a gap.", "check_against_measurements": {"summary": "Barriers for holes were compared with 18 photoemission values from three groups, mostly of simple oxides on GaN. A change of insulator within one group's values was 0.63 eV off, against 1.03 eV for predicting no change, but among the metal oxides alone it was hardly better than predicting no change. Barriers for electrons failed the same check (1.6 eV off, no better than no change), and oxynitrides, the interface's own dipole and the other properties are unchecked.", "properties": {"barrier for holes": {"bar": "missed, with an error in a change of 0.63 eV, where 0.5 was allowed and predicting no change gives 1.03", "least_change_taken_as_resolved": "0.65 eV"}}, "failed": {"barrier for electrons": "an error in a change of 1.63 eV, against a bar of 0.50 and 1.60 for predicting no change"}}, "known_limit": "Against 12 measured cases on GaN and SiC, ten of this method's conduction edges were within about 0.8 eV, as often high as low. MgO's was about 3 eV too low, and that of an oxide of Al and Ti 1.5 eV too high. So a change in the barrier for electrons between insulators was no better than predicting none. Where our DFT code holds a lanthanide's 4f shell in the core, it uses pslibrary's PAW files with an added f projector. That projector was set by agreement with VASP, so a repeat in VASP isn't wholly independent.", "caveats": ["The learned potential treated Dy as Y. DFT has Dy with its 4f shell in the core, so the edges leave out any 4f levels.", "By our own rule, a cell is partly crystallised if its cations' strongest Bragg peak is over half a perfect crystal's. Glassy ones have 0.15 to 0.4 of it, and some lie between.", "The hybrid's gaps of these glasses can miss those of real films by about 2 eV either way. Silica's is 9.9 eV against a measured 8.9 (Afanas'ev and Stesmans, 2000), and MgO's barriers on GaN are 2.3 eV for holes and 0.1 for electrons, against a measured 1.2 and 2.8 (Supardan and colleagues, 2019)."], "against_photoemission": "This very pair wasn't compared. In the check's Al₂O₃ on GaN, the insulator's conduction edge over the channel's valence edge is 0.13 eV above the median of 3 series of measurements (whose values span 0.8 eV), and the barrier for holes is within 0.1 eV of the median of 2 series of measurements (whose values span 0.8 eV). In the check's Al₀.₆₄Ti₀.₃₆O₁.₆₈ on GaN, the insulator's conduction edge over the channel's valence edge is 1.55 eV above one group's measured value, and the barrier for holes is 0.66 eV above one group's measured value. This design may miss by another amount.", "quench_ps": 13.8, "partly_crystallised": false, "strongest_bragg_peak_of_the_cations": 0.21, "barriers_ev": {"electrons": 2.195, "holes": 1.176}, "r2scan_gap_at_one_k_point_ev": 2.13, "largest_force_left_ev_angstrom": 0.032, "structure_from_learned_potential": {"lattice_angstrom": [[9.567, 5.524, 0.0], [-9.567, 5.524, 0.0], [0.0, 0.0, 46.16]], "sites_fractional": [["Ga", 0.0062, 0.508, 0.607], ["Ga", 0.17, 0.837, 0.6065], ["Ga", 0.0021, 0.01, 0.6087], ["Ga", 0.1715, 0.3365, 0.6092], ["Ga", 0.3347, 0.6694, 0.6085], ["Ga", 0.3359, 0.1712, 0.6053], ["Ga", 0.5002, 0.5009, 0.6103], ["Ga", 0.6677, 0.8387, 0.6088], ["Ga", 0.5017, 0.9988, 0.6055], ["Ga", 0.6639, 0.3386, 0.607], ["Ga", 0.8428, 0.6792, 0.6104], ["Ga", 0.835, 0.1771, 0.607], ["N", 0.1708, 0.6712, 0.5933], ["N", 0.3354, 0.003, 0.593], ["N", 0.1682, 0.1704, 0.5931], ["N", 0.3372, 0.5042, 0.5949], ["N", 0.5015, 0.8312, 0.593], ["N", 0.5014, 0.3396, 0.5932], ["N", 0.6702, 0.6702, 0.5964], ["N", 0.8333, 0.0065, 0.5948], ["N", 0.6661, 0.1718, 0.5935], ["N", 0.8361, 0.5079, 0.595], ["N", 0.0043, 0.8428, 0.5944], ["N", 0.006, 0.3398, 0.5942], ["Ga", 0.1677, 0.6671, 0.5512], ["Ga", 0.3333, 0.0001, 0.551], ["Ga", 0.1662, 0.167, 0.5514], ["Ga", 0.3341, 0.5004, 0.5524], ["Ga", 0.5001, 0.8321, 0.5513], ["Ga", 0.5004, 0.3348, 0.5512], ["Ga", 0.667, 0.6667, 0.5529], ["Ga", 0.8332, 0.0004, 0.552], ["Ga", 0.6667, 0.1674, 0.5512], ["Ga", 0.8338, 0.5017, 0.5521], ["Ga", 0.0001, 0.8345, 0.5519], ["Ga", 0.0016, 0.3342, 0.5517], ["N", 0.0, 0.5, 0.5377], ["N", 0.1667, 0.8333, 0.5377], ["N", 0.0, 0.0, 0.5377], ["N", 0.1667, 0.3333, 0.5377], ["N", 0.3333, 0.6667, 0.5377], ["N", 0.3333, 0.1667, 0.5377], ["N", 0.5, 0.5, 0.5377], ["N", 0.6667, 0.8333, 0.5377], ["N", 0.5, 0.0, 0.5377], ["N", 0.6667, 0.3333, 0.5377], ["N", 0.8333, 0.6667, 0.5377], ["N", 0.8333, 0.1667, 0.5377], ["Ga", 0.0, 0.5, 0.4953], ["Ga", 0.1667, 0.8333, 0.4953], ["Ga", 0.0, 0.0, 0.4953], ["Ga", 0.1667, 0.3333, 0.4953], ["Ga", 0.3333, 0.6667, 0.4953], ["Ga", 0.3333, 0.1667, 0.4953], ["Ga", 0.5, 0.5, 0.4953], ["Ga", 0.6667, 0.8333, 0.4953], ["Ga", 0.5, 0.0, 0.4953], ["Ga", 0.6667, 0.3333, 0.4953], ["Ga", 0.8333, 0.6667, 0.4953], ["Ga", 0.8333, 0.1667, 0.4953], ["N", 0.1667, 0.6667, 0.4814], ["N", 0.3333, 1.0, 0.4814], ["N", 0.1667, 0.1667, 0.4814], ["N", 0.3333, 0.5, 0.4814], ["N", 0.5, 0.8333, 0.4814], ["N", 0.5, 0.3333, 0.4814], ["N", 0.6667, 0.6667, 0.4814], ["N", 0.8333, 1.0, 0.4814], ["N", 0.6667, 0.1667, 0.4814], ["N", 0.8333, 0.5, 0.4814], ["N", 0.0, 0.8333, 0.4814], ["N", 1.0, 0.3333, 0.4814], ["Ga", 0.1667, 0.6667, 0.439], ["Ga", 0.3333, 1.0, 0.439], ["Ga", 0.1667, 0.1667, 0.439], ["Ga", 0.3333, 0.5, 0.439], ["Ga", 0.5, 0.8333, 0.439], ["Ga", 0.5, 0.3333, 0.439], ["Ga", 0.6667, 0.6667, 0.439], ["Ga", 0.8333, 1.0, 0.439], ["Ga", 0.6667, 0.1667, 0.439], ["Ga", 0.8333, 0.5, 0.439], ["Ga", 0.0, 0.8333, 0.439], ["Ga", 1.0, 0.3333, 0.439], ["N", 0.0, 0.5, 0.4252], ["N", 0.1667, 0.8333, 0.4252], ["N", 0.0, 0.0, 0.4252], ["N", 0.1667, 0.3333, 0.4252], ["N", 0.3333, 0.6667, 0.4252], ["N", 0.3333, 0.1667, 0.4252], ["N", 0.5, 0.5, 0.4252], ["N", 0.6667, 0.8333, 0.4252], ["N", 0.5, 0.0, 0.4252], ["N", 0.6667, 0.3333, 0.4252], ["N", 0.8333, 0.6667, 0.4252], ["N", 0.8333, 0.1667, 0.4252], ["Ga", 0.0, 0.5, 0.3828], ["Ga", 0.1667, 0.8333, 0.3828], ["Ga", 0.0, 0.0, 0.3828], ["Ga", 0.1667, 0.3333, 0.3828], ["Ga", 0.3333, 0.6667, 0.3828], ["Ga", 0.3333, 0.1667, 0.3828], ["Ga", 0.5, 0.5, 0.3828], ["Ga", 0.6667, 0.8333, 0.3828], ["Ga", 0.5, 0.0, 0.3828], ["Ga", 0.6667, 0.3333, 0.3828], ["Ga", 0.8333, 0.6667, 0.3828], ["Ga", 0.8333, 0.1667, 0.3828], ["N", 0.1667, 0.6667, 0.3689], ["N", 0.3333, 1.0, 0.3689], ["N", 0.1667, 0.1667, 0.3689], ["N", 0.3333, 0.5, 0.3689], ["N", 0.5, 0.8333, 0.3689], ["N", 0.5, 0.3333, 0.3689], ["N", 0.6667, 0.6667, 0.3689], ["N", 0.8333, 1.0, 0.3689], ["N", 0.6667, 0.1667, 0.3689], ["N", 0.8333, 0.5, 0.3689], ["N", 0.0, 0.8333, 0.3689], ["N", 1.0, 0.3333, 0.3689], ["H", 0.3333, 1.0, 0.3468], ["H", 0.1667, 0.1667, 0.3468], ["H", 0.3333, 0.5, 0.3468], ["H", 0.5, 0.8333, 0.3468], ["H", 0.6667, 0.6667, 0.3468], ["H", 0.6667, 0.1667, 0.3468], ["H", 0.8333, 0.5, 0.3468], ["H", 0.0, 0.8333, 0.3468], ["H", 1.0, 0.3333, 0.3468], ["Ga", 0.0053, 0.5064, 0.9997], ["Ga", 0.1751, 0.8304, 0.0024], ["Ga", 0.0013, 0.9989, 0.9978], ["Ga", 0.1661, 0.3298, 0.0019], ["Ga", 0.3349, 0.6621, 0.9989], ["Ga", 0.33, 0.1525, 0.9978], ["Ga", 0.4961, 0.4907, 0.002], ["Ga", 0.6673, 0.8261, 0.0007], ["Ga", 0.5063, 0.9948, 0.0016], ["Ga", 0.6691, 0.3277, 0.0016], ["Ga", 0.8308, 0.6592, 0.0002], ["Ga", 0.8362, 0.1673, 0.0], ["N", 0.1713, 0.6621, 0.0151], ["N", 0.3402, 0.9986, 0.0153], ["N", 0.168, 0.1615, 0.013], ["N", 0.3324, 0.4949, 0.0148], ["N", 0.501, 0.8259, 0.0141], ["N", 0.4965, 0.3221, 0.0126], ["N", 0.6661, 0.6583, 0.0148], ["N", 0.8354, 0.9971, 0.0128], ["N", 0.6702, 0.1624, 0.015], ["N", 0.8357, 0.4981, 0.0146], ["N", 0.001, 0.8306, 0.0112], ["N", 0.0018, 0.3364, 0.0136], ["Ga", 0.1674, 0.6653, 0.0567], ["Ga", 0.3349, 0.0008, 0.0568], ["Ga", 0.1673, 0.1656, 0.0559], ["Ga", 0.3332, 0.5001, 0.0567], ["Ga", 0.4995, 0.8318, 0.0563], ["Ga", 0.499, 0.331, 0.0559], ["Ga", 0.6668, 0.6657, 0.0567], ["Ga", 0.8339, 0.9998, 0.0558], ["Ga", 0.6673, 0.1659, 0.0568], ["Ga", 0.8342, 0.5001, 0.0566], ["Ga", 0.9999, 0.8333, 0.0555], ["Ga", 0.0, 0.3343, 0.0562], ["N", 0.0, 0.5, 0.0701], ["N", 0.1667, 0.8333, 0.0701], ["N", 0.0, 0.0, 0.0701], ["N", 0.1667, 0.3333, 0.0701], ["N", 0.3333, 0.6667, 0.0701], ["N", 0.3333, 0.1667, 0.0701], ["N", 0.5, 0.5, 0.0701], ["N", 0.6667, 0.8333, 0.0701], ["N", 0.5, 0.0, 0.0701], ["N", 0.6667, 0.3333, 0.0701], ["N", 0.8333, 0.6667, 0.0701], ["N", 0.8333, 0.1667, 0.0701], ["Ga", 0.0, 0.5, 0.1125], ["Ga", 0.1667, 0.8333, 0.1125], ["Ga", 0.0, 0.0, 0.1125], ["Ga", 0.1667, 0.3333, 0.1125], ["Ga", 0.3333, 0.6667, 0.1125], ["Ga", 0.3333, 0.1667, 0.1125], ["Ga", 0.5, 0.5, 0.1125], ["Ga", 0.6667, 0.8333, 0.1125], ["Ga", 0.5, 0.0, 0.1125], ["Ga", 0.6667, 0.3333, 0.1125], ["Ga", 0.8333, 0.6667, 0.1125], ["Ga", 0.8333, 0.1667, 0.1125], ["N", 0.1667, 0.6667, 0.1264], ["N", 0.3333, 1.0, 0.1264], ["N", 0.1667, 0.1667, 0.1264], ["N", 0.3333, 0.5, 0.1264], ["N", 0.5, 0.8333, 0.1264], ["N", 0.5, 0.3333, 0.1264], ["N", 0.6667, 0.6667, 0.1264], ["N", 0.8333, 1.0, 0.1264], ["N", 0.6667, 0.1667, 0.1264], ["N", 0.8333, 0.5, 0.1264], ["N", 0.0, 0.8333, 0.1264], ["N", 1.0, 0.3333, 0.1264], ["Ga", 0.1667, 0.6667, 0.1688], ["Ga", 0.3333, 1.0, 0.1688], ["Ga", 0.1667, 0.1667, 0.1688], ["Ga", 0.3333, 0.5, 0.1688], ["Ga", 0.5, 0.8333, 0.1688], ["Ga", 0.5, 0.3333, 0.1688], ["Ga", 0.6667, 0.6667, 0.1688], ["Ga", 0.8333, 1.0, 0.1688], ["Ga", 0.6667, 0.1667, 0.1688], ["Ga", 0.8333, 0.5, 0.1688], ["Ga", 0.0, 0.8333, 0.1688], ["Ga", 1.0, 0.3333, 0.1688], ["N", 0.0, 0.5, 0.1827], ["N", 0.1667, 0.8333, 0.1827], ["N", 0.0, 0.0, 0.1827], ["N", 0.1667, 0.3333, 0.1827], ["N", 0.3333, 0.6667, 0.1827], ["N", 0.3333, 0.1667, 0.1827], ["N", 0.5, 0.5, 0.1827], ["N", 0.6667, 0.8333, 0.1827], ["N", 0.5, 0.0, 0.1827], ["N", 0.6667, 0.3333, 0.1827], ["N", 0.8333, 0.6667, 0.1827], ["N", 0.8333, 0.1667, 0.1827], ["Ga", 0.0, 0.5, 0.2251], ["Ga", 0.1667, 0.8333, 0.2251], ["Ga", 0.0, 0.0, 0.2251], ["Ga", 0.1667, 0.3333, 0.2251], ["Ga", 0.3333, 0.6667, 0.2251], ["Ga", 0.3333, 0.1667, 0.2251], ["Ga", 0.5, 0.5, 0.2251], ["Ga", 0.6667, 0.8333, 0.2251], ["Ga", 0.5, 0.0, 0.2251], ["Ga", 0.6667, 0.3333, 0.2251], ["Ga", 0.8333, 0.6667, 0.2251], ["Ga", 0.8333, 0.1667, 0.2251], ["N", 0.1667, 0.6667, 0.2389], ["N", 0.3333, 1.0, 0.2389], ["N", 0.1667, 0.1667, 0.2389], ["N", 0.3333, 0.5, 0.2389], ["N", 0.5, 0.8333, 0.2389], ["N", 0.5, 0.3333, 0.2389], ["N", 0.6667, 0.6667, 0.2389], ["N", 0.8333, 1.0, 0.2389], ["N", 0.6667, 0.1667, 0.2389], ["N", 0.8333, 0.5, 0.2389], ["N", 0.0, 0.8333, 0.2389], ["N", 1.0, 0.3333, 0.2389], ["H", 0.3333, 1.0, 0.261], ["H", 0.1667, 0.1667, 0.261], ["H", 0.3333, 0.5, 0.261], ["H", 0.5, 0.8333, 0.261], ["H", 0.6667, 0.6667, 0.261], ["H", 0.6667, 0.1667, 0.261], ["H", 0.8333, 0.5, 0.261], ["H", 0.0, 0.8333, 0.261], ["H", 1.0, 0.3333, 0.261], ["Al", 0.01, 0.39, 0.7055], ["O", 0.3295, 0.2915, 0.6908], ["Al", 0.3202, 0.4727, 0.9464], ["O", 0.3793, 0.3052, 0.8161], ["O", 0.6596, 0.8102, 0.7666], ["Dy", 0.6793, 0.6755, 0.6768], ["O", 0.5024, 0.7011, 0.6927], ["Dy", 0.8399, 0.1994, 0.8196], ["O", 0.3279, 0.8183, 0.6917], ["O", 0.4808, 0.4877, 0.9614], ["O", 0.8653, 0.1849, 0.9607], ["Dy", 0.3175, 0.2362, 0.7371], ["O", 0.4656, 0.772, 0.8807], ["O", 0.2965, 0.082, 0.9587], ["O", 0.709, 0.0692, 0.8541], ["Al", 0.2788, 0.7159, 0.8857], ["O", 0.4634, 0.52, 0.8554], ["O", 0.5009, 0.1997, 0.6962], ["O", 0.3441, 0.1773, 0.6452], ["O", 0.9738, 0.3917, 0.8607], ["O", 0.941, 0.6284, 0.8622], ["O", 0.4972, 0.2331, 0.7622], ["Dy", 0.8392, 0.015, 0.8786], ["O", 0.3154, 0.4606, 0.9087], ["Al", 0.3737, 0.9717, 0.9438], ["O", 0.7067, 0.3317, 0.9632], ["O", 0.6382, 0.4802, 0.6976], ["O", 0.0091, 0.0452, 0.6484], ["Dy", 0.8428, 0.5701, 0.7203], ["O", 0.8875, 0.4121, 0.8028], ["Al", 0.8318, 0.3692, 0.658], ["Dy", 0.4859, 0.9776, 0.8439], ["Al", 0.1555, 0.9095, 0.7969], ["O", 0.9116, 0.8826, 0.8521], ["O", 0.8278, 0.0452, 0.7263], ["O", 0.4814, 0.7884, 0.8217], ["Al", 0.4361, 0.664, 0.8501], ["O", 0.8248, 0.4166, 0.9124], ["O", 0.1979, 0.3267, 0.6479], ["Al", 0.6425, 0.6307, 0.9476], ["O", 0.0856, 0.7445, 0.8125], ["O", 0.43, 0.5526, 0.792], ["O", 0.1105, 0.6026, 0.9039], ["O", 0.3383, 0.6312, 0.9594], ["Al", 0.1887, 0.1691, 0.6646], ["Dy", 0.8481, 0.6729, 0.8221], ["O", 0.2515, 0.5752, 0.8571], ["O", 0.7843, 0.6126, 0.9593], ["O", 0.4785, 0.9587, 0.6438], ["O", 0.3501, 0.696, 0.7515], ["O", 0.6006, 0.6482, 0.9123], ["O", 0.0323, 0.247, 0.6955], ["O", 0.9985, 0.5154, 0.6476], ["O", 0.7701, 0.3799, 0.7531], ["O", 0.4761, 0.0975, 0.9165], ["Al", 0.8308, 0.4876, 0.9466], ["O", 0.1558, 0.5435, 0.6964], ["O", 0.023, 0.0355, 0.9561], ["O", 0.2635, 0.8295, 0.8616], ["O", 0.5075, 0.9984, 0.7481], ["Dy", 0.096, 0.5692, 0.8255], ["O", 0.0053, 0.5651, 0.9603], ["O", 0.2126, 0.082, 0.9012], ["Al", 0.6651, 0.3288, 0.7855], ["Dy", 0.5528, 0.8428, 0.7313], ["Dy", 0.8819, 0.9132, 0.7552], ["Dy", 0.1387, 0.3432, 0.8739], ["Dy", 0.0976, 0.8703, 0.8718], ["O", 0.9707, 0.8714, 0.7934], ["O", 0.6142, 0.9901, 0.6923], ["Al", 0.4023, 0.177, 0.8955], ["O", 0.98, 0.3322, 0.7424], ["Dy", 0.648, 0.1882, 0.7234], ["O", 0.0137, 0.6096, 0.751], ["O", 0.2321, 0.828, 0.9658], ["O", 0.8462, 0.3709, 0.696], ["O", 0.0934, 0.117, 0.7464], ["O", 0.0757, 0.8283, 0.9227], ["O", 0.6618, 0.7867, 0.9622], ["O", 0.1621, 0.8182, 0.6469], ["O", 0.8277, 0.764, 0.7154], ["O", 0.4959, 0.3531, 0.9005], ["O", 0.1398, 0.4898, 0.7853], ["Al", 0.5149, 0.345, 0.6731], ["O", 0.6254, 0.1599, 0.8001], ["Al", 0.966, 0.4482, 0.7677], ["Dy", 0.6967, 0.1801, 0.9291], ["O", 0.4177, 0.1309, 0.8599], ["Al", 0.1432, 0.0043, 0.9354], ["Al", 0.4901, 0.8335, 0.6681], ["O", 0.0016, 0.1958, 0.9071], ["Al", 0.4421, 0.0603, 0.7751], ["O", 0.3557, 0.0109, 0.8092], ["Al", 0.0337, 0.8317, 0.6706], ["Al", 0.5115, 0.4802, 0.8168], ["Al", 0.999, 0.1883, 0.7324], ["Al", 0.1399, 0.7116, 0.9363], ["O", 0.3213, 0.6681, 0.6491], ["O", 0.8306, 0.2144, 0.6466], ["O", 0.6608, 0.8503, 0.6494], ["O", 0.1532, 0.0026, 0.6849], ["Al", 0.5663, 0.7311, 0.7972], ["O", 0.7064, 0.9996, 0.9142], ["O", 0.6689, 0.3522, 0.6478], ["Dy", 0.5296, 0.8128, 0.9278], ["O", 0.1666, 0.3273, 0.9607], ["Dy", 0.3155, 0.4838, 0.6841], ["Dy", 0.2131, 0.7676, 0.7343], ["Dy", 0.36, 0.0148, 0.6721], ["Al", 0.2963, 0.5282, 0.7662], ["Al", 0.1656, 0.671, 0.6694], ["O", 0.0073, 0.1605, 0.8463], ["O", 0.5267, 0.993, 0.9616], ["Al", 0.9857, 0.014, 0.8217], ["O", 0.8721, 0.7326, 0.6504], ["O", 0.1572, 0.0298, 0.8272], ["Al", 0.9471, 0.5021, 0.8846], ["O", 0.6614, 0.4623, 0.8058], ["O", 0.5072, 0.4891, 0.6509], ["O", 0.6542, 0.6786, 0.821], ["O", 0.3235, 0.8158, 0.9202], ["O", 0.8924, 0.0595, 0.7962], ["Al", 0.4804, 0.4946, 0.8931], ["Dy", 0.8298, 0.0558, 0.6751], ["Al", 0.3396, 0.1471, 0.8287], ["O", 0.244, 0.9519, 0.7617], ["O", 0.2953, 0.4198, 0.7379], ["O", 0.0445, 0.7077, 0.6943], ["Al", 0.0085, 0.1856, 0.9444]]}, "structure_after_r2scan": {"lattice_angstrom": [[9.567, 5.524, 0.0], [-9.567, 5.524, 0.0], [0.0, 0.0, 46.16]], "sites_fractional": [["Ga", 0.0046, 0.5089, 0.6071], ["Ga", 0.1688, 0.838, 0.6066], ["Ga", 0.0005, 0.0106, 0.6091], ["Ga", 0.17, 0.337, 0.6098], ["Ga", 0.333, 0.6703, 0.6087], ["Ga", 0.3342, 0.1716, 0.6054], ["Ga", 0.4987, 0.5016, 0.6103], ["Ga", 0.6657, 0.8397, 0.6088], ["Ga", 0.4996, 0.9994, 0.6055], ["Ga", 0.6627, 0.3399, 0.6067], ["Ga", 0.8415, 0.6801, 0.6105], ["Ga", 0.8334, 0.178, 0.6073], ["N", 0.1693, 0.6721, 0.5933], ["N", 0.3338, 0.004, 0.5929], ["N", 0.1665, 0.1713, 0.5934], ["N", 0.3353, 0.5045, 0.5951], ["N", 0.4997, 0.832, 0.5929], ["N", 0.4995, 0.3401, 0.5932], ["N", 0.669, 0.6712, 0.5965], ["N", 0.8322, 0.0078, 0.595], ["N", 0.6648, 0.1725, 0.5935], ["N", 0.835, 0.5089, 0.5947], ["N", 0.0031, 0.8437, 0.5944], ["N", 0.0047, 0.3405, 0.5944], ["Ga", 0.1676, 0.6673, 0.5514], ["Ga", 0.3331, 0.0003, 0.5511], ["Ga", 0.1659, 0.1672, 0.5517], ["Ga", 0.3338, 0.5004, 0.5526], ["Ga", 0.4998, 0.8321, 0.5513], ["Ga", 0.5001, 0.3349, 0.5513], ["Ga", 0.6669, 0.6669, 0.553], ["Ga", 0.8332, 0.0008, 0.5522], ["Ga", 0.6665, 0.1674, 0.5514], ["Ga", 0.8338, 0.502, 0.5521], ["Ga", 1.0, 0.8348, 0.5521], ["Ga", 0.0016, 0.3344, 0.552], ["N", 0.0, 0.5, 0.5377], ["N", 0.1667, 0.8333, 0.5377], ["N", 0.0, 0.0, 0.5377], ["N", 0.1667, 0.3333, 0.5377], ["N", 0.3333, 0.6667, 0.5377], ["N", 0.3333, 0.1667, 0.5377], ["N", 0.5, 0.5, 0.5377], ["N", 0.6667, 0.8333, 0.5377], ["N", 0.5, 0.0, 0.5377], ["N", 0.6667, 0.3333, 0.5377], ["N", 0.8333, 0.6667, 0.5377], ["N", 0.8333, 0.1667, 0.5377], ["Ga", 0.0, 0.5, 0.4953], ["Ga", 0.1667, 0.8333, 0.4953], ["Ga", 0.0, 0.0, 0.4953], ["Ga", 0.1667, 0.3333, 0.4953], ["Ga", 0.3333, 0.6667, 0.4953], ["Ga", 0.3333, 0.1667, 0.4953], ["Ga", 0.5, 0.5, 0.4953], ["Ga", 0.6667, 0.8333, 0.4953], ["Ga", 0.5, 0.0, 0.4953], ["Ga", 0.6667, 0.3333, 0.4953], ["Ga", 0.8333, 0.6667, 0.4953], ["Ga", 0.8333, 0.1667, 0.4953], ["N", 0.1667, 0.6667, 0.4814], ["N", 0.3333, 1.0, 0.4814], ["N", 0.1667, 0.1667, 0.4814], ["N", 0.3333, 0.5, 0.4814], ["N", 0.5, 0.8333, 0.4814], ["N", 0.5, 0.3333, 0.4814], ["N", 0.6667, 0.6667, 0.4814], ["N", 0.8333, 1.0, 0.4814], ["N", 0.6667, 0.1667, 0.4814], ["N", 0.8333, 0.5, 0.4814], ["N", 0.0, 0.8333, 0.4814], ["N", 1.0, 0.3333, 0.4814], ["Ga", 0.1667, 0.6667, 0.439], ["Ga", 0.3333, 1.0, 0.439], ["Ga", 0.1667, 0.1667, 0.439], ["Ga", 0.3333, 0.5, 0.439], ["Ga", 0.5, 0.8333, 0.439], ["Ga", 0.5, 0.3333, 0.439], ["Ga", 0.6667, 0.6667, 0.439], ["Ga", 0.8333, 1.0, 0.439], ["Ga", 0.6667, 0.1667, 0.439], ["Ga", 0.8333, 0.5, 0.439], ["Ga", 0.0, 0.8333, 0.439], ["Ga", 1.0, 0.3333, 0.439], ["N", 0.0, 0.5, 0.4252], ["N", 0.1667, 0.8333, 0.4252], ["N", 0.0, 0.0, 0.4252], ["N", 0.1667, 0.3333, 0.4252], ["N", 0.3333, 0.6667, 0.4252], ["N", 0.3333, 0.1667, 0.4252], ["N", 0.5, 0.5, 0.4252], ["N", 0.6667, 0.8333, 0.4252], ["N", 0.5, 0.0, 0.4252], ["N", 0.6667, 0.3333, 0.4252], ["N", 0.8333, 0.6667, 0.4252], ["N", 0.8333, 0.1667, 0.4252], ["Ga", 0.0, 0.5, 0.3828], ["Ga", 0.1667, 0.8333, 0.3828], ["Ga", 0.0, 0.0, 0.3828], ["Ga", 0.1667, 0.3333, 0.3828], ["Ga", 0.3333, 0.6667, 0.3828], ["Ga", 0.3333, 0.1667, 0.3828], ["Ga", 0.5, 0.5, 0.3828], ["Ga", 0.6667, 0.8333, 0.3828], ["Ga", 0.5, 0.0, 0.3828], ["Ga", 0.6667, 0.3333, 0.3828], ["Ga", 0.8333, 0.6667, 0.3828], ["Ga", 0.8333, 0.1667, 0.3828], ["N", 0.1667, 0.6667, 0.3689], ["N", 0.3333, 1.0, 0.3689], ["N", 0.1667, 0.1667, 0.3689], ["N", 0.3333, 0.5, 0.3689], ["N", 0.5, 0.8333, 0.3689], ["N", 0.5, 0.3333, 0.3689], ["N", 0.6667, 0.6667, 0.3689], ["N", 0.8333, 1.0, 0.3689], ["N", 0.6667, 0.1667, 0.3689], ["N", 0.8333, 0.5, 0.3689], ["N", 0.0, 0.8333, 0.3689], ["N", 1.0, 0.3333, 0.3689], ["H", 0.3333, 1.0, 0.3468], ["H", 0.1667, 0.1667, 0.3468], ["H", 0.3333, 0.5, 0.3468], ["H", 0.5, 0.8333, 0.3468], ["H", 0.6667, 0.6667, 0.3468], ["H", 0.6667, 0.1667, 0.3468], ["H", 0.8333, 0.5, 0.3468], ["H", 0.0, 0.8333, 0.3468], ["H", 1.0, 0.3333, 0.3468], ["Ga", 0.0026, 0.5053, 0.9991], ["Ga", 0.1722, 0.829, 0.0016], ["Ga", 0.9985, 0.9986, 0.9973], ["Ga", 0.1633, 0.3287, 0.0017], ["Ga", 0.3323, 0.6613, 0.9988], ["Ga", 0.3266, 0.1505, 0.9972], ["Ga", 0.4931, 0.4895, 0.0016], ["Ga", 0.6645, 0.8247, 0.9998], ["Ga", 0.5034, 0.994, 0.0009], ["Ga", 0.6662, 0.3264, 0.0015], ["Ga", 0.8275, 0.6579, 0.9996], ["Ga", 0.833, 0.1663, 0.9997], ["N", 0.1684, 0.6612, 0.0149], ["N", 0.3373, 0.997, 0.0149], ["N", 0.1656, 0.1604, 0.0128], ["N", 0.3299, 0.4938, 0.0147], ["N", 0.4992, 0.8257, 0.0138], ["N", 0.4937, 0.321, 0.0124], ["N", 0.6635, 0.6573, 0.0145], ["N", 0.8328, 0.9958, 0.0125], ["N", 0.6674, 0.1612, 0.0148], ["N", 0.8335, 0.4976, 0.0143], ["N", 0.9983, 0.8298, 0.0108], ["N", 0.9992, 0.3354, 0.0135], ["Ga", 0.1671, 0.6652, 0.0565], ["Ga", 0.3347, 0.0007, 0.0565], ["Ga", 0.1671, 0.1655, 0.0557], ["Ga", 0.3328, 0.4999, 0.0565], ["Ga", 0.4995, 0.832, 0.056], ["Ga", 0.4985, 0.3308, 0.0557], ["Ga", 0.6665, 0.6657, 0.0564], ["Ga", 0.8334, 0.9995, 0.0555], ["Ga", 0.6669, 0.1656, 0.0566], ["Ga", 0.834, 0.5002, 0.0563], ["Ga", 0.9995, 0.8332, 0.0553], ["Ga", 0.9997, 0.3344, 0.056], ["N", 0.0, 0.5, 0.0701], ["N", 0.1667, 0.8333, 0.0701], ["N", 0.0, 0.0, 0.0701], ["N", 0.1667, 0.3333, 0.0701], ["N", 0.3333, 0.6667, 0.0701], ["N", 0.3333, 0.1667, 0.0701], ["N", 0.5, 0.5, 0.0701], ["N", 0.6667, 0.8333, 0.0701], ["N", 0.5, 0.0, 0.0701], ["N", 0.6667, 0.3333, 0.0701], ["N", 0.8333, 0.6667, 0.0701], ["N", 0.8333, 0.1667, 0.0701], ["Ga", 0.0, 0.5, 0.1125], ["Ga", 0.1667, 0.8333, 0.1125], ["Ga", 0.0, 0.0, 0.1125], ["Ga", 0.1667, 0.3333, 0.1125], ["Ga", 0.3333, 0.6667, 0.1125], ["Ga", 0.3333, 0.1667, 0.1125], ["Ga", 0.5, 0.5, 0.1125], ["Ga", 0.6667, 0.8333, 0.1125], ["Ga", 0.5, 0.0, 0.1125], ["Ga", 0.6667, 0.3333, 0.1125], ["Ga", 0.8333, 0.6667, 0.1125], ["Ga", 0.8333, 0.1667, 0.1125], ["N", 0.1667, 0.6667, 0.1264], ["N", 0.3333, 1.0, 0.1264], ["N", 0.1667, 0.1667, 0.1264], ["N", 0.3333, 0.5, 0.1264], ["N", 0.5, 0.8333, 0.1264], ["N", 0.5, 0.3333, 0.1264], ["N", 0.6667, 0.6667, 0.1264], ["N", 0.8333, 1.0, 0.1264], ["N", 0.6667, 0.1667, 0.1264], ["N", 0.8333, 0.5, 0.1264], ["N", 0.0, 0.8333, 0.1264], ["N", 1.0, 0.3333, 0.1264], ["Ga", 0.1667, 0.6667, 0.1688], ["Ga", 0.3333, 1.0, 0.1688], ["Ga", 0.1667, 0.1667, 0.1688], ["Ga", 0.3333, 0.5, 0.1688], ["Ga", 0.5, 0.8333, 0.1688], ["Ga", 0.5, 0.3333, 0.1688], ["Ga", 0.6667, 0.6667, 0.1688], ["Ga", 0.8333, 1.0, 0.1688], ["Ga", 0.6667, 0.1667, 0.1688], ["Ga", 0.8333, 0.5, 0.1688], ["Ga", 0.0, 0.8333, 0.1688], ["Ga", 1.0, 0.3333, 0.1688], ["N", 0.0, 0.5, 0.1827], ["N", 0.1667, 0.8333, 0.1827], ["N", 0.0, 0.0, 0.1827], ["N", 0.1667, 0.3333, 0.1827], ["N", 0.3333, 0.6667, 0.1827], ["N", 0.3333, 0.1667, 0.1827], ["N", 0.5, 0.5, 0.1827], ["N", 0.6667, 0.8333, 0.1827], ["N", 0.5, 0.0, 0.1827], ["N", 0.6667, 0.3333, 0.1827], ["N", 0.8333, 0.6667, 0.1827], ["N", 0.8333, 0.1667, 0.1827], ["Ga", 0.0, 0.5, 0.2251], ["Ga", 0.1667, 0.8333, 0.2251], ["Ga", 0.0, 0.0, 0.2251], ["Ga", 0.1667, 0.3333, 0.2251], ["Ga", 0.3333, 0.6667, 0.2251], ["Ga", 0.3333, 0.1667, 0.2251], ["Ga", 0.5, 0.5, 0.2251], ["Ga", 0.6667, 0.8333, 0.2251], ["Ga", 0.5, 0.0, 0.2251], ["Ga", 0.6667, 0.3333, 0.2251], ["Ga", 0.8333, 0.6667, 0.2251], ["Ga", 0.8333, 0.1667, 0.2251], ["N", 0.1667, 0.6667, 0.2389], ["N", 0.3333, 1.0, 0.2389], ["N", 0.1667, 0.1667, 0.2389], ["N", 0.3333, 0.5, 0.2389], ["N", 0.5, 0.8333, 0.2389], ["N", 0.5, 0.3333, 0.2389], ["N", 0.6667, 0.6667, 0.2389], ["N", 0.8333, 1.0, 0.2389], ["N", 0.6667, 0.1667, 0.2389], ["N", 0.8333, 0.5, 0.2389], ["N", 0.0, 0.8333, 0.2389], ["N", 1.0, 0.3333, 0.2389], ["H", 0.3333, 1.0, 0.261], ["H", 0.1667, 0.1667, 0.261], ["H", 0.3333, 0.5, 0.261], ["H", 0.5, 0.8333, 0.261], ["H", 0.6667, 0.6667, 0.261], ["H", 0.6667, 0.1667, 0.261], ["H", 0.8333, 0.5, 0.261], ["H", 0.0, 0.8333, 0.261], ["H", 1.0, 0.3333, 0.261], ["Al", 0.0034, 0.3943, 0.7058], ["O", 0.3266, 0.2927, 0.6918], ["Al", 0.3132, 0.4726, 0.9465], ["O", 0.3714, 0.3021, 0.8115], ["O", 0.6486, 0.8078, 0.7671], ["Dy", 0.6753, 0.6815, 0.6765], ["O", 0.4982, 0.7048, 0.6931], ["Dy", 0.8324, 0.2117, 0.8195], ["O", 0.3233, 0.8198, 0.6916], ["O", 0.474, 0.4864, 0.9611], ["O", 0.8579, 0.1832, 0.9604], ["Dy", 0.3023, 0.2388, 0.7386], ["O", 0.4631, 0.7728, 0.8791], ["O", 0.2897, 0.0785, 0.9582], ["O", 0.7002, 0.0782, 0.8535], ["Al", 0.2744, 0.7149, 0.8844], ["O", 0.4297, 0.4972, 0.8555], ["O", 0.51, 0.209, 0.6945], ["O", 0.3403, 0.1782, 0.6453], ["O", 0.9651, 0.4018, 0.859], ["O", 0.9215, 0.6341, 0.8636], ["O", 0.4945, 0.2434, 0.7604], ["Dy", 0.8329, 0.0254, 0.8778], ["O", 0.304, 0.4631, 0.9089], ["Al", 0.366, 0.9669, 0.9429], ["O", 0.7002, 0.3294, 0.9629], ["O", 0.6377, 0.4886, 0.6972], ["O", 0.007, 0.045, 0.6489], ["Dy", 0.8425, 0.5814, 0.7194], ["O", 0.8725, 0.4242, 0.8023], ["Al", 0.8282, 0.3722, 0.6582], ["Dy", 0.4733, 0.9776, 0.8445], ["Al", 0.1399, 0.9146, 0.797], ["O", 0.8996, 0.8912, 0.8516], ["O", 0.8095, 0.0497, 0.7282], ["O", 0.458, 0.7939, 0.82], ["Al", 0.4402, 0.6668, 0.8481], ["O", 0.8152, 0.4149, 0.9118], ["O", 0.1933, 0.3271, 0.6488], ["Al", 0.6354, 0.627, 0.9467], ["O", 0.0686, 0.7579, 0.8166], ["O", 0.4138, 0.5548, 0.7919], ["O", 0.1016, 0.6019, 0.9024], ["O", 0.3332, 0.6307, 0.9596], ["Al", 0.1876, 0.1704, 0.665], ["Dy", 0.8289, 0.687, 0.8248], ["O", 0.2475, 0.5823, 0.8555], ["O", 0.7777, 0.6098, 0.9588], ["O", 0.4722, 0.959, 0.6435], ["O", 0.3418, 0.7029, 0.7516], ["O", 0.59, 0.6424, 0.9114], ["O", 0.0173, 0.246, 0.697], ["O", 0.9948, 0.5181, 0.6474], ["O", 0.7656, 0.3994, 0.7526], ["O", 0.465, 0.0911, 0.915], ["Al", 0.8243, 0.4845, 0.9463], ["O", 0.1505, 0.5443, 0.6959], ["O", 0.017, 0.0364, 0.9555], ["O", 0.2564, 0.833, 0.8622], ["O", 0.488, 0.0011, 0.747], ["Dy", 0.088, 0.5807, 0.8254], ["O", 0.9997, 0.5615, 0.9596], ["O", 0.2024, 0.0807, 0.9006], ["Al", 0.6652, 0.3492, 0.7857], ["Dy", 0.5462, 0.8505, 0.7313], ["Dy", 0.8705, 0.9154, 0.7548], ["Dy", 0.131, 0.3551, 0.8733], ["Dy", 0.0878, 0.8707, 0.8707], ["O", 0.952, 0.8741, 0.794], ["O", 0.6072, 0.9916, 0.6919], ["Al", 0.391, 0.175, 0.8952], ["O", 0.9677, 0.3402, 0.743], ["Dy", 0.6444, 0.2007, 0.7252], ["O", 0.0134, 0.625, 0.7512], ["O", 0.226, 0.8245, 0.9649], ["O", 0.8412, 0.3779, 0.6961], ["O", 0.0777, 0.12, 0.7469], ["O", 0.0717, 0.8282, 0.9221], ["O", 0.6562, 0.7836, 0.9613], ["O", 0.1602, 0.8218, 0.6468], ["O", 0.8229, 0.774, 0.7146], ["O", 0.4821, 0.3497, 0.9019], ["O", 0.1276, 0.498, 0.7856], ["Al", 0.5163, 0.3519, 0.6733], ["O", 0.6196, 0.174, 0.7981], ["Al", 0.9571, 0.4615, 0.7676], ["Dy", 0.6867, 0.177, 0.9287], ["O", 0.4082, 0.1382, 0.8591], ["Al", 0.136, 0.0033, 0.9348], ["Al", 0.4851, 0.8351, 0.668], ["O", 0.9932, 0.203, 0.9067], ["Al", 0.4422, 0.075, 0.7758], ["O", 0.3485, 0.0146, 0.809], ["Al", 0.0326, 0.8378, 0.6702], ["Al", 0.4903, 0.4784, 0.8166], ["Al", 0.9813, 0.1917, 0.7343], ["Al", 0.1337, 0.7092, 0.9352], ["O", 0.3187, 0.6701, 0.6492], ["O", 0.8265, 0.216, 0.6469], ["O", 0.6557, 0.8531, 0.6491], ["O", 0.1537, 0.006, 0.6855], ["Al", 0.5452, 0.7354, 0.7968], ["O", 0.6978, 0.9984, 0.9138], ["O", 0.6679, 0.3584, 0.6471], ["Dy", 0.5237, 0.8087, 0.9265], ["O", 0.1603, 0.3265, 0.9606], ["Dy", 0.3119, 0.4865, 0.685], ["Dy", 0.2124, 0.7854, 0.7347], ["Dy", 0.3623, 0.0207, 0.6729], ["Al", 0.2824, 0.5337, 0.7659], ["Al", 0.1635, 0.6754, 0.6698], ["O", 0.0003, 0.1716, 0.8458], ["O", 0.521, 0.9941, 0.9609], ["Al", 0.976, 0.0248, 0.8212], ["O", 0.8697, 0.7364, 0.6502], ["O", 0.147, 0.0385, 0.8261], ["Al", 0.9348, 0.5062, 0.884], ["O", 0.651, 0.482, 0.8054], ["O", 0.5037, 0.4915, 0.6509], ["O", 0.6137, 0.6831, 0.8265], ["O", 0.3179, 0.8096, 0.9196], ["O", 0.8828, 0.0707, 0.7959], ["Al", 0.4642, 0.488, 0.8929], ["Dy", 0.8229, 0.058, 0.676], ["Al", 0.3301, 0.15, 0.8276], ["O", 0.227, 0.961, 0.7623], ["O", 0.2818, 0.4241, 0.7379], ["O", 0.0423, 0.7135, 0.694], ["Al", 0.0022, 0.1873, 0.9438]]}, "definitions": "The barrier for holes is the channel's valence edge less the insulator's, and that for electrons is the insulator's conduction edge less the channel's. By our own rule, the glass's valence edge passes over one filled level for every 20 anions, which in oxides usually puts it 0.2 to 0.7 eV under the highest, and with nitrogen can put it further. Its conduction edge passes over up to as many empty levels that are spread over fewer than ten atoms.", "run_times": ["r²SCAN and HSE06 on the channel's crystal in our DFT code (4 atoms): 11 s on 16 vCPUs (Intel Xeon).", "melt, quench and vibrations of the glass with PET-MAD, 6 runs (110 atoms): 1,160 to 1,350 s each on 4 vCPUs (Intel Xeon).", "r²SCAN relaxation of the glass in our DFT code, 6 runs (110 atoms): 170 to 516 s each on 16 vCPUs (Intel Xeon).", "levels of the glass in our DFT code, once with HSE06 and twice with dielectric-dependent PBE0, 6 runs (110 atoms): 285 to 752 s each on 16 vCPUs (Intel Xeon).", "melt and quench of the insulator on the channel with PET-MAD, 10 runs (297 atoms): 552 to 1,743 s each on 16 vCPUs (AMD EPYC, Intel Xeon).", "r²SCAN relaxation of the stack in our DFT code, 10 runs (387 atoms): 544 to 1,242 s each on 16 vCPUs (Intel Xeon)."]}